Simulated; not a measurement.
{"formula": "Ti2Si", "space_group": "I4/mcm", "property": "vacancy", "of": {"defect": "Ti vacancy", "charge": 0}, "method": {"name": "r²SCAN supercell, relaxed in a fixed cell", "program": "dft", "known_error": "In 25 pure metals the vacancy's energy was 0.3 eV from the measured one on average and up to 1.1 eV off; no alloy or metallic compound was checked, and of magnetic compounds only two oxides, whose O vacancies were 0.3 and 0.9 eV too high."}, "notes": ["It is in a supercell of 48 atoms that repeats every 9.8 Å.", "In the compound the chemical potential of Ti is at most its element's, and wherever it is lower, the vacancy costs less by as much."], "caution": "Some of these results are doubtful; see the notes after them.", "values": {"formation_energy_with_its_atom_put_in_its_element_eV": 4.08, "the_same_with_no_atom_moved_eV": 4.23, "element_as": "ω-Ti (space group P6/mmm, lower in r²SCAN than its usual form)", "change_of_net_moment_muB": null}, "structure": {"cell": {"a": 6.134, "c": 4.919}, "sites": [["Ti", "8h", 0.1537, 0.6537, 0], ["Si", "4a", 0, 0, 0.25]], "relaxed_in": "r²SCAN", "starting_structure": "a calculated one, made by putting other elements into a structure from the Materials Project or the Crystallography Open Database and relaxing it with the learned potential PET-OMat"}, "ground_state": {"method": "r²SCAN", "program": "dft", "energy_above_hull_meV_per_atom": 0, "magnetic_order": "none"}, "notes_on_the_results": {"notes": ["Relaxing moves the nearest atoms: 4 Si by 0.07 Å inwards; 7 Ti by between 0.10 Å inwards and 0.06 Å outwards.", "Some of its spins oppose each other, with up to 0.5 μB on one atom.", "A learned potential (PET-OMat) gave DFT its first guess, and found no other low minimum by pushing the atoms around this vacancy.", "It came out with a moment of 3.1 μB, which isn't settled, since r²SCAN gives false moments to some non-magnetic metals."]}, "run_times": {"this_property": ["The learned potential PET-OMat, relaxations of a supercell with a vacancy (47 atoms, 1 defect position): 23 s on 16 vCPUs (Intel Xeon).", "r²SCAN relaxation in a fixed cell, 3 runs (3×3×3 k-mesh, 4 steps): from 25 s (47 atoms) to 2.2 min (47 atoms, spin-polarised) on 16 vCPUs (Intel Xeon), summing to 3.4 min.", "r²SCAN single point, 6 runs (47 atoms, spin-polarised): from 45 s (3×3×3 k-mesh) to 9.4 min (192 k-points) on 16 vCPUs, summing to 21 min.", "r²SCAN single point, 2 runs (6 atoms): 6 s (6×6×6 k-mesh) and 12 s (1,536 k-points) on 4 vCPUs (AMD EPYC).", "Together these used 6.5 vCPU-hours.", "Its runs, timed or not, include those on the perfect crystal, but not any shared ones behind its element's energy."]}}